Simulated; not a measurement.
{"formula": "WO3", "space_group": "Pbcm", "property": "relaxed structure and ground state", "method": {"name": "revPBE", "program": "dft", "in_general": "The crystal is relaxed with density functional theory in a plane-wave PAW code, using revPBE, a GGA functional, with spin. DFT starts from a learned potential's guess (PET-MAD or PET-OMat) where that lies near the starting structure, and from the starting structure too where the guess goes far. A few collinear magnetic orders are tried wherever a moment survives, and the relaxation keeps the starting symmetry unless such an order lowers it. All this is at 0 K, for perfectly ordered crystals, without zero-point energy, spin–orbit coupling, a Hubbard U or long-range dispersion forces."}, "values": {"volume_Å3_per_atom": 14.64, "density_g_per_cm3": 6.58, "formation_energy_eV_per_atom": -2.035, "band_gap_eV": 1.45, "least_direct_gap_eV": 1.45, "magnetic_order": "none"}, "structure": {"cell": {"a": 3.995, "b": 7.787, "c": 7.528}, "sites": [["W", "4d", 0.0622, 0.0297, 0.25], ["O", "4a", 0, 0, 0], ["O", "4d", 0.0081, 0.258, 0.25], ["O", "4d", 0.4969, 0.5134, 0.25]], "relaxed_in": "revPBE", "starting_structure": "a measured one from the Crystallography Open Database", "before_relaxation": {"space_group": "P2_1/c", "cell": {"a": 7.306, "b": 7.54, "c": 10.527, "beta": 133.06}, "sites": [["W", "4e", 0.0269, 0.0353, 0.2807], ["W", "4e", 0.4606, 0.5269, 0.7141], ["O", "4e", 0.0219, 0.2432, 0.7318], ["O", "4e", 0.2088, 0.016, 0.9944], ["O", "4e", 0.2219, 0.0383, 0.5046], ["O", "4e", 0.2813, 0.5364, 0.2839], ["O", "4e", 0.2919, 0.535, 0.7894], ["O", "4e", 0.4992, 0.7395, 0.2152]]}}, "measured": ["The calculation began from the structure of COD 2106382 (Loopstra and Rietveld, Acta Crystallographica B 25, 1420, 1969)."], "notes_on_the_results": {"notes": ["Relaxed WO₃: space group Pbcm, 16 atoms in the primitive cell, 14.64 Å³ per atom, 6.58 g/cm³", "The crystal began in space group P2_1/c with 32 atoms in the primitive cell, and ended within 0.03 Å of this higher symmetry.", "Neighbours: W has 6 O at 1.77 to 2.24 Å [WO₆ octahedron, uneven bonds, angles 79 to 101°]. O1 has 2 W at 1.91 Å (180° apart). O2 has 2 W at 1.79 and 2.13 Å (179° apart). O3 has 2 W at 1.77 and 2.24 Å (173° apart). The shortest W–W distance is 3.82 Å.", "The strongest bonds, judged by their lengths, form a three-dimensional network, which would be layers without the W–O bonds of 2.24 Å or more.", "DFT ends in this structure both from the starting structure and from a learned potential's guess.", "Formation energy: −2.035 eV per atom, from bcc W (space group Im-3m) and O₂ molecules.", "Magnetism: no moments survive from a start with parallel spins.", "Band gap (revPBE): 1.45 eV, direct, at Γ. The valence bands are as high at the zone-boundary point k = (0.5, 0, 0), to within 0.01 eV. Here k is in the reciprocal axes of the conventional cell."]}, "run_times": {"this_calculation": ["The learned potential PET-MAD, first guess at the structure, which DFT may not use (32 atoms): 19 s on 4 vCPUs (Intel Xeon).", "revPBE single point, 4 runs: from 11 s (16 atoms, 54 k-points, spin-polarised) to 19 s (32 atoms, 24 k-points, spin-polarised) on 4 vCPUs, summing to 62 s.", "revPBE relaxation, 3 runs (32 atoms): from 16 s (90 k-points, 2 steps) to 23 s (3×3×3 k-mesh, 12 steps) on 16 vCPUs, summing to 56 s.", "revPBE relaxation (16 atoms, 54 k-points, 2 steps): 8 s on 4 vCPUs (Intel Xeon).", "revPBE single point with band energies, 2 runs (16 atoms, 54 k-points): 7 s (bands at 16 k-points) and 12 s (bands at 69 k-points) on 4 vCPUs (Intel Xeon).", "Together these used 22 vCPU-minutes."]}}